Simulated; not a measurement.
{"formula": "Sc4InN2S", "space_group": "P-6m2", "property": "optical response and colour of a metal", "method": {"name": "r²SCAN", "program": "dft", "known_error": "In our tests on 21 metals, its reflectance near 633 nm missed the measured one by 4 percentage points in the median, but by 19 to 28 in copper, TiN and AuAl₂, and in an earlier test by 38 in VN."}, "notes": ["The spectrum is that of independent particles, without local fields or spin–orbit coupling. The free electrons' damping isn't calculated, but taken as 0.1 eV. The transitions between bands are smeared by 0.1 eV, and their lifetimes, which would smooth peaks and dips, are left out.", "A reflectance is a flat surface's at normal incidence, and the colour is that of its mirror reflection in daylight. They and ε are means over polarisations. The film is free-standing and has that mean ε, and the sunlight is AM1.5G. The sphere is far smaller than the wavelength, and a value for a range is a mean over photon energy.", "The lowest plasmon is taken as the first energy at which ε₁ rises through zero with an ε₂ under 2, or under 5 if that zero is sharp. The strongest peak of energy loss can lie far higher. Over 8 eV ε₁ often grazes zero, so the plasmon can be many eV wide, and another zero could have counted. Its energy hasn't been tested against measurement."], "values": {"unscreened_plasma_energy_of_free_electrons_eV": 3.66, "least_unscreened_plasma_energy_over_polarisations_eV": 1.05, "polarisation_of_plasmon_and_onset": "across c", "lowest_plasmon_eV": 13.68, "interband_onset_eV": null, "reflectance_percent": {"450 nm": 37, "550 nm": 39, "633 nm": 42, "650 nm": 43}, "permittivity_at_633_nm": {"ε1": 3.4, "ε2": 9.8}, "interband_ε2": {"0.5 eV": 19, "0.75 eV": 14, "1 eV": 14, "1.25 eV": 14, "1.5 eV": 9.7, "2 eV": 9.4, "3 eV": 8.3, "5 eV": 7.1}, "colour_CIELAB": {"L*": 69, "a*": 1, "b*": 3, "C*": 3}, "sunlight_absorbed_by_an_opaque_piece_percent": 54, "daylight_through_a_10_nm_film_percent": 41, "width_of_hyperbolic_range_eV": 0.0, "absorption_of_a_small_sphere_in_water_um2_per_um3": {"400 to 700 nm": 21, "700 to 1350 nm": 7.8}, "mean_interband_ε2_from_800_to_2500_nm": 14}, "structure": {"cell": {"a": 3.317, "c": 13.254}, "sites": [["Sc", "2g", 0, 0, 0.3672], ["Sc", "2h", "1/3", "2/3", 0.1872], ["In", "1a", 0, 0, 0], ["N", "2i", "2/3", "1/3", 0.2774], ["S", "1d", "1/3", "2/3", 0.5]], "relaxed_in": "r²SCAN", "starting_structure": "a calculated one from the Open Quantum Materials Database"}, "ground_state": {"method": "r²SCAN", "program": "dft", "energy_above_hull_meV_per_atom": 40, "magnetic_order": "none"}, "notes_on_the_results": {"notes": ["The free electrons' plasma energy is 3.66 eV (4.4 across c and 1.0 along c). The plasmon is given for light polarised across c, where the crystal conducts best. That polarisation's ε₁ first rises through zero at 2.10 eV, but with an ε₂ of 8.0 that is too damped to count as a plasmon. The lowest zero that is sharp, or has little loss, is the plasmon at 13.68 eV.", "Up to 8 eV, the mean ε₂ of the transitions between bands has a local peak of 8.3 at 5.4 eV. For light polarised across c, the ε₂ of the transitions between bands is already over 1 at 0.3 eV, the lowest energy that is looked at, so no onset is given. A clear window, in which it stays under 1 just above the plasmon, is looked for only where the plasmon lies under 5 eV.", "At 633 nm, by axis, ε is −1.1 + 9.0i across c and 12 + 11i along c. Depending on the polarisation, it reflects 43% across c and 40% along c, a contrast of 3 points.", "Between 0.5 and 5 eV, a small sphere of it in water absorbs with its most prominent peak at 3.12 eV, where its cross-section for each volume is 33 μm² per μm³ and ε is 1.2 + 6.7i. By 5 eV that cross-section has risen further, to 44. The sphere's plasmon needs ε₁ near −3.5 and a small ε₂.", "From 0.51 eV to 2.10 eV, ε₁ is negative for one polarisation and positive for another, and that is the widest of several such stretches. But to count as hyperbolic it has to be larger in size than ε₂ in both, and no such range is 0.05 eV wide. Within that stretch it comes nearest at 0.79 eV, where ε is −18 + 20i across c and 7.1 + 7.9i along c."]}, "run_times": {"this_property": ["r²SCAN single point with independent-particle optics (8 atoms, 676 k-points, 97 bands, k·p interpolation between the k-points): 56 s on 4 vCPUs (AMD EPYC)."]}}